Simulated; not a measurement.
{"formula": "Rh(NH3)3Cl3", "space_group": "P2_1/m", "property": "effective masses", "method": {"name": "r²SCAN+rVV10 without spin–orbit coupling or phonons, as the bare bands' conductivity masses, averaged over each edge's carriers at 300 K", "program": "The DFT code and BoltzTraP2 26.3.1"}, "notes": ["A carrier's mass is the harmonic mean over directions.", "The distance to the next band is the least at one k-point, among the states within 0.1 eV of the edge.", "Coordinates of k are in the reciprocal axes of the conventional cell.", "The remaining notes are on the crystal's structure and ground state.", "In a crystal of molecules, the gap in r²SCAN+rVV10 was typically 35 to 45% narrower than by G₀W₀ in our tests."], "caution": "Some of these results are doubtful; see the notes after them.", "structure": {"cell": {"a": 5.417, "b": 9.691, "c": 6.534, "beta": 94.81}, "sites": [["Rh", "2e", 0.0174, 0.25, 0.2872], ["N", "2e", 0.1982, 0.25, 0.0241], ["N", "4f", 0.2541, 0.0988, 0.4048], ["H", "2e", 0.3869, 0.25, 0.0501], ["H", "4f", 0.1471, 0.1645, 0.9398], ["H", "4f", 0.2328, 0.0113, 0.318], ["H", "4f", 0.2207, 0.0719, 0.5514], ["H", "4f", 0.4361, 0.127, 0.4068], ["Cl", "2e", 0.8124, 0.25, 0.5964], ["Cl", "4f", 0.2498, 0.5757, 0.8568]], "relaxed_in": "r²SCAN+rVV10", "starting_structure": "a calculated one from the Materials Project"}, "values": {"electron_mass_mₑ": 2.4, "electron_masses_by_direction_mₑ": {"at 17° from the normal to the bc plane": 1.5, "along b": 2.4, "at 17° from c": 6.6}, "electron_density_of_states_mass_mₑ": 6.2, "effective_density_of_conduction_states_at_300_K_per_cm3": 3.9e+20, "conduction_bottom_at": "zone-boundary point k = (0.5, 0, 0)", "distance_to_the_next_conduction_band_eV": 0.0, "hole_mass_mₑ": 5.0, "hole_masses_by_direction_mₑ": {"at 2° from the normal to the bc plane": 3.1, "at 2° from c": 6.6, "along b": 8.0}, "hole_density_of_states_mass_mₑ": 6.1, "effective_density_of_valence_states_at_300_K_per_cm3": 3.8e+20, "valence_top_at": "zone-boundary point k = (0.5, 0, −0.5)", "distance_to_the_next_valence_band_eV": 0.0}, "ground_state": {"method": "r²SCAN+rVV10", "program": "dft", "energy_above_hull_meV_per_atom": 0, "magnetic_order": "none"}, "notes_on_the_results": {"on_the_method": {"known_error": "We have no test on crystals of molecules or on bands as narrow as its holes', whose masses depend strongly on the functional, and whose real carriers often hop as small polarons."}}, "run_times": {"this_property": ["r²SCAN+rVV10 single point with band energies, 6 runs (32 atoms, 36 k-points): from 7 s (bands at 36 k-points) to 22 s (bands at 320 k-points) on 16 vCPUs (AMD EPYC), summing to 98 s.", "BoltzTraP2, band interpolation and Boltzmann transport (32 atoms, 10 bands, 612 irreducible k-points): 34 s on 4 vCPUs (AMD EPYC).", "Together these used 28 vCPU-minutes."]}}